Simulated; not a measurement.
{"fragment": "SiH3CH3", "formula": "SiCH6", "covered_by": "Br*, 12 in the cell, or 7.9 a nm²", "face": "TaSi₂(10-12)", "about": "Part of a network of reactions for the thermal atomic layer deposition of TaSi2 on itself. The slab was cut from the crystal at rev-vdW-DF2's lattice (a = 4.800, c = 6.586 Å), and is 7.6 Å thick, with its lowest 52% of atoms held and Si outermost. In rev-vdW-DF2 it had the lowest surface energy of 24 endings of 6 low-index faces that aren't polar, each in its smallest cell, at chemical potentials midway between those of the film's equilibria with its two neighbouring solids. In rev-vdW-DF2's tests of this slab with Cl, CO and an adatom, a finer k-mesh than the energies' moved an energy of adsorption by up to 0.009 eV (0.6%), a wider cell (where the site was the same) by 0.01 eV (0.7%), and more held layers by 0.06 eV (3.8%), where the percentages are of those energies' mean size.", "method": "Plane-wave PAW DFT in our DFT code. rev-vdW-DF2 made the structures and vibrations, from starts that learned potentials proposed, and r²SCAN+rVV10, optB88-vdW and RPBE are single points on those structures. optB88-vdW is close kin to rev-vdW-DF2, so their agreement shows little. RPBE has no dispersion, so it binds large fragments too weakly, to the slab and to each other. A star marks what is adsorbed. Energies are electronic, with no zero-point energy unless they say so. PET-MAD ran with D3 dispersion. The slab is Ta27Si60, with its lowest 45 atoms held, in a cell of 1.53 nm² by 27.5 Å, with a dipole correction. Its k-mesh is 2×2 shifted for structures and 3×3 shifted for energies, which are extrapolated from a Gaussian smearing of 0.2 eV. Each energy had a search for lower electronic states. rev-vdW-DF2's also tested for a magnet, and the other methods have spin only where it found one. In a bond or a structure the slab's atoms are marked (s) and the layer's (l), and z is from the slab's highest atom under the layer alone. Atoms count as bonded within 1.22 times the sum of their covalent radii plus 0.1 Å, and hollows of different stacking aren't told apart. Wavenumbers are with the slab held still, so by the reduced mass the stretch of a bond to one of its atoms is too low, by up to about half where that atom is much the lighter. The layer is held still too, so the stretch of a heavy atom's bond to one of its light atoms can be several times too low. The layer's copies are spectators, and whatever the equation names is added to them. Every structure has that same count, which stay whole on the slab but are arranged anew, and its energy is taken against the layer alone, as its own search arranged it, which needn't be the lowest way. What is added can squeeze the spectators into the rest of a small cell, which can cost more than on a wide face at this coverage. Only a metal atom that is added, bare or in a complex, may bond to spectators, and not if one of its ligands is their like. Any other bond to one counts as another species, and so as another step. Whether such a layer would form, or last at a process's temperature, isn't tested here.", "the_layer_alone_in_rev-vdW-DF2": {"copies_by_their_bonds": {"Br to 1 Si and 1 Ta": 6, "Br to 1 Si": 5, "Br to 1 Ta": 1}, "it_rebuilds_the_face": "It moves atoms of the slab by up to about 1.4 Å."}, "known_errors": ["Against 9 binding energies of H, O and small molecules on Ru, Rh and Ir, derived from measurements, the mean absolute error was 0.33 eV (29% of the mean size) in rev-vdW-DF2, 0.49 (43%) in r²SCAN+rVV10, 0.33 (29%) in optB88-vdW and 0.29 (25%) in RPBE. In rev-vdW-DF2, all of them were too strong. RPBE's error is mostly that of NH₃ and two alkanes, which it binds too weakly or not at all. In rev-vdW-DF2, 7 differences between them of over 0.2 eV (0.61 on average) were 25% off, and 100% had the right sign. So rev-vdW-DF2 missed our pass mark (0.2 eV and 25%, with differences under 50% off and 85% right in sign). Trends between faces are barely tested. No measured case had a halogen, a precursor or a large ligand, or was on Mo or a compound.", "That check is of clean faces. Among spectators only two values were checked, water's binding among O on Ru and CO's barrier to burning among O on Rh (with 0.44 of a layer, against the measured 0.5), and the mean absolute error was 0.18 eV (20% of the mean size) in rev-vdW-DF2, 0.33 (37%) in r²SCAN+rVV10, 0.18 (21%) in optB88-vdW and 0.27 (30%) in RPBE. These are too few for a pass.", "A lower arrangement may exist. A fragment that is no step's reactant has seldom had such a start.", "Of 161 random states and tops on covered faces, a search twice as long from another seed found one lower by over 0.1 eV for 29 (18%), by 1.12 eV at most, and only a higher one for 25. It found one for 1 of the 2 that had none.", "In 14 random cases with no spin in the narrower cells, VASP's r²SCAN+rVV10 gave the saddles' heights over their two ends within 0.008 eV of this program's on average (1.0% of their mean size), and 0.04 eV at worst."], "search": "The learned potential PET-MAD relaxed 112 starts, and then 96 changes to the lowest. The starts brought the free molecule down onto the layer or into a hole in it, or took its poses from the clean face, so a lower form may lie behind a barrier. Some were set aside, as one of the slab's atoms left its site (7 starts); a spectator rose out of contact with the slab (3 starts). Another learned potential relaxed the lowest again. DFT relaxed 5 of the proposed structures.", "reaction": "SiH3CH3(g) → SiH3CH3*", "its_energy_eV": {"covered": {"rev-vdW-DF2": -0.27, "r²SCAN+rVV10": -0.27, "optB88-vdW": -0.36, "RPBE": 0.13, "range": "0.49 eV, 190% of their mean size (0.09 eV without RPBE)", "signs": "differ, but only by RPBE's"}}, "entrance": {"about": "A rough estimate of what it costs to get through the layer. PET-MAD pressed the molecule through the layer onto the slab and lifted it off in several ways, and DFT relaxed only the highest point of the lowest one or two, with the height of its centre held and springs that keep its bonds from stretching far, which can raise it. A point whose layer then moved by over 0.8 Å is passed over, so the easiest way in may be lower. It lay 2.3 Å from the slab. That is no saddle, it includes any rearranging of the layer, and the factor has no entropy. In rev-vdW-DF2 it takes 1.8 eV/Å to hold it there, so it's on a steep slope, and the top lies elsewhere.", "above_the_free_molecule_eV": {"rev-vdW-DF2": 1.05, "r²SCAN+rVV10": 0.97, "optB88-vdW": 1.08, "RPBE": 2.25, "range": "1.28 eV, 96% of their mean size (0.11 eV without RPBE)", "signs": "agree"}, "°C": [200, 300, 400], "log10_Boltzmann_factor": {"rev-vdW-DF2": [-11.2, -9.3, -7.9], "r²SCAN+rVV10": [-10.3, -8.5, -7.2], "optB88-vdW": [-11.5, -9.5, -8.1], "RPBE": [-23.9, -19.7, -16.8], "range": [13.6, 11.2, 9.6], "range_without_RPBE": [1.2, 1.0, 0.9]}}, "in_rev-vdW-DF2": {"bonded": "it lies clear of the slab", "bonds_to_the_slab_Å": "none, and the nearest contact is 4.32 Å", "own_bonds_Å": {"C1–H2": 1.1, "C1–H3": 1.1, "C1–H4": 1.1, "C1–Si5": 1.88, "Si5–H6": 1.5, "Si5–H7": 1.5, "Si5–H8": 1.49}, "bader_charge_e": -0.0, "bader_charges_e": {"C1": -0.72, "H2": 0.02, "H3": 0.01, "H4": 0.01, "Si5": 2.66, "H6": -0.67, "H7": -0.67, "H8": -0.67}, "work_function_eV": {"the_layer_alone": 5.26, "with_it": 5.28}, "wavenumbers_cm-1": "29 41 52 54 66 109 218 504 507 685 857 860 908 928 932 1243 1408 1411 2147 2153 2157 2947 3023 3023", "to_the_nearest_spectators_Å": ["H4–Br(l) 3.18", "H6–Br(l) 3.23", "H2–Br(l) 3.25"], "structure_Å": "C1 0.00 0.00 4.32; H2 -1.01 -0.43 4.28; H3 0.01 0.79 5.09; H4 0.21 0.47 3.35; Si5 1.27 -1.32 4.73; H6 1.25 -2.41 3.70; H7 2.64 -0.75 4.78; H8 0.97 -1.94 6.06; Br(l) 2.50 2.38 2.22; Br(l) 2.31 -4.12 1.18; Br(l) -2.40 0.07 1.39"}, "notes": ["On the clean face it relaxed to SiHCH3* + 2 H*."], "doubts": ["Some of these results are doubtful; see the notes after them."], "notes_on_the_results": {"doubts": ["SiH3CH3*, with the layer, moves an atom of the slab by about 1.36 Å, so it doesn't simply lie on the face as that was cut.", "In rev-vdW-DF2 1 of 5 starts of SiH3CH3* didn't stay as they were. The lowest of those became SiH2CH3* + H*, 1.34 eV above the given state, which may be short-lived."]}, "run_times": ["a search for a fragment's layers with the learned potential PET-MAD (109 atoms): 3,110 s on 16 vCPUs (AMD EPYC).", "anneals by molecular dynamics, and relaxations with a learned potential, and not DFT (99 atoms): 97 s on one shared H100.", "relaxations with a learned potential, and not DFT, 2 runs (99 to 107 atoms): 2 s each on one shared H100.", "rev-vdW-DF2 relaxation of a slab in our DFT code, 9 runs (99 to 107 atoms): 123 to 813 s each on 16 vCPUs (AMD EPYC, Intel Xeon).", "rev-vdW-DF2 single point on a slab in our DFT code, with a search for lower electronic states, 6 runs (99 to 107 atoms): 35 to 1,720 s each on 16 vCPUs (AMD EPYC, Intel Xeon).", "a search for a fragment's poses with the learned potential PET-MAD (95 atoms): 370 s on 16 vCPUs (AMD EPYC).", "a search for a fragment's poses among spectators with the learned potential PET-MAD (107 atoms): 1,135 s on 16 vCPUs (AMD EPYC).", "r²SCAN+rVV10 single point on a slab in our DFT code, with a search for lower electronic states, 4 runs (99 to 107 atoms): 281 to 790 s each on 16 vCPUs (AMD EPYC, Intel Xeon).", "optB88-vdW single point on a slab in our DFT code, with a search for lower electronic states, 4 runs (99 to 107 atoms): 100 to 506 s each on 16 vCPUs (AMD EPYC, Intel Xeon).", "RPBE single point on a slab in our DFT code, with a search for lower electronic states, 4 runs (99 to 107 atoms): 66 to 97 s each on 16 vCPUs (AMD EPYC, Intel Xeon).", "rev-vdW-DF2 force constants of an adsorbate by finite differences in our DFT code, 2 runs (107 atoms): 785 to 1,253 s each on 16 vCPUs (Intel Xeon).", "rev-vdW-DF2 relaxation with a molecule's height held in our DFT code, with the learned potential PET-MAD choosing the steps, 2 runs (107 atoms): 102 to 216 s each on 16 vCPUs (AMD EPYC, Intel Xeon)."]}